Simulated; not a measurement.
{"formula": "SrSbAs", "space_group": "Cmm2", "property": "plasma frequency and Fermi velocity", "method": {"name": "r²SCAN+rVV10", "program": "The DFT code and BoltzTraP2 26.3.1", "known_error": "In our tests on 28 metals, its plasma frequencies missed the measured ones by 13% in the median and were mostly too high, most of all in the magnets Fe and FeSn, at 1.7 and 2.6 times the measured."}, "notes": ["BoltzTraP2 interpolated the bands from 3864 irreducible k-points. The sums over the Fermi surface are at 300 K, without spin–orbit coupling. The plasma frequency is Drude's, unscreened. All electrons are taken to have one mean free path λ, which isn't calculated. Correlations that make electrons heavier are left out."], "caution": "The crystal's structure or ground state is in some doubt; see the notes after the results.", "values": {"plasma_frequency_eV": 3.31, "rms_fermi_velocity_1e5_m_per_s": 6.35, "resistivity_times_mean_free_path_1e-16_ohm_m2": 31.3, "lowest_plasma_frequency_eV": 1.25, "highest_plasma_frequency_eV": 4.77, "resistivity_times_mean_free_path_along_best_axis_1e-16_ohm_m2": 17.2, "resistivity_times_mean_free_path_along_worst_axis_1e-16_ohm_m2": 159}, "structure": {"cell": {"a": 4.29, "b": 18.147, "c": 4.433}, "sites": [["Sr", "4e", 0, 0.1504, 0], ["Sb", "2a", 0, 0, 0.4959], ["Sb", "2b", 0, 0.5, 0.0546], ["As", "4e", 0, 0.2871, 0.4996]], "relaxed_in": "r²SCAN+rVV10", "starting_structure": "a calculated one from the Alexandria database"}, "ground_state": {"method": "r²SCAN+rVV10", "program": "dft", "energy_above_hull_meV_per_atom": 6, "magnetic_order": "none"}, "notes_on_the_results": {"notes": ["The plasma frequency is 4.77 eV along a, 2.90 along c and 1.25 along b, with a root mean square of 3.31. On their own k-mesh, these sums have 0.30 states per eV and atom at the Fermi level.", "The resistivity times λ is 17.2 × 10⁻¹⁶ Ω m² along a, 31.8 along c and 159 along b, with a harmonic mean of 31.3.", "The remaining notes are on the crystal's structure and ground state.", "The crystal lies 6 meV per atom above another structure of this formula, one from Alexandria in space group P2_1/m."]}, "run_times": {"this_property": ["r²SCAN+rVV10 single point with band energies, 10 runs (6 atoms, 270 k-points): from 9 s (bands at 528 k-points) to 51 s (bands at 1,932 k-points) on 16 vCPUs, summing to 3.9 min.", "BoltzTraP2, band interpolation and Boltzmann transport, 4 runs (6 atoms, 4 bands): from 4 s (528 irreducible k-points) to 15 s (1,368 irreducible k-points) on 4 vCPUs (Intel Xeon), summing to 29 s.", "BoltzTraP2, band interpolation and Boltzmann transport (6 atoms, 4 bands, 3,864 irreducible k-points): 47 s on 32 vCPUs (Intel Xeon).", "Together these used 89 vCPU-minutes."]}}